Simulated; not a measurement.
{"formula": "Rb3Tl3HgCl8", "space_group": "R-3m", "property": "orbital make-up of the electronic states", "method": {"name": "r²SCAN+rVV10, with Löwdin's projections of the states", "program": "our DFT code", "known_error": "In our tests on 61 crystals, our DFT code and VASP agreed within 0.05 eV on a centre and 1 point on a share nine times in ten, but another choice of orbitals often changes a share by 10 to 60% of itself, and typically moves a centre by 0.1 eV, or by 0.3 for an early metal's d and 0.7 for a metal's p."}, "notes": ["Our DFT code projects the states on free atoms' orbitals, made orthogonal by Löwdin's method, and our own script averages over energy, so counts and shares are approximate.", "A shell's centre is the mean energy of the middle 80% of its filled states, over all its element's atoms, and its marks are the means around their 10% and 90% points. Its count includes its share of the bonds, so a formally empty shell has one too.", "Energies are from the valence-band top, and states are counted down to −17 eV. A shell may have gaps between its marks, so its centre is a mean and needn't be a level. Weight in a distant band can pull a mark far out, and the centre too.", "The shares of the highest filled and the lowest empty state are means over any states that are degenerate with them. Those within 0.3 eV can differ, since a flatter band nearby can outweigh that state.", "These states are calculated without spin–orbit coupling, which would split Hg 5d, Rb 4p and Tl 6p.", "The remaining notes are on the crystal's structure and ground state.", "Without spin–orbit coupling, the gap in r²SCAN+rVV10 of a halide of Tl or Pb is typically about 10% too narrow."], "caution": "Some of these results are doubtful; see the notes after them.", "structure": {"cell": {"a": 9.086, "c": 21.875}, "sites": [["Rb", "9d", 0.5, 0, 0.5], ["Tl", "9e", 0.5, 0, 0], ["Hg", "3b", 0, 0, 0.5], ["Cl", "6c", 0, 0, 0.2513], ["Cl", "18h", 0.1404, 0.8596, 0.572]], "relaxed_in": "r²SCAN+rVV10", "starting_structure": "a calculated one from the Alexandria database"}, "values": {"filled_shells": {"Rb 4p": {"electrons_per_atom": 6.0, "centre_eV": -9.09, "lower_mark_eV": -9.2, "upper_mark_eV": -9.0}, "Tl 6s": {"electrons_per_atom": 1.9, "centre_eV": -2.85, "lower_mark_eV": -4.0, "upper_mark_eV": -0.1}, "Tl 6p": {"electrons_per_atom": 0.7, "centre_eV": null, "lower_mark_eV": null, "upper_mark_eV": -1.4}, "Hg 5d": {"electrons_per_atom": 10.0, "centre_eV": -5.14, "lower_mark_eV": -5.3, "upper_mark_eV": -3.6}, "Cl 3p": {"electrons_per_atom": 5.6, "centre_eV": -1.47, "lower_mark_eV": -3.0, "upper_mark_eV": -0.4}}, "shares_within_0.3_eV_of_the_valence_band_top_percent": {"Cl 3p": 67, "Tl 6s": 30, "Hg 5d": 1, "the rest": 2}, "shares_within_0.3_eV_of_the_conduction_band_bottom_percent": {"Cl 3p": 33, "Tl 6p": 1, "Tl 6s": 1, "the rest": 65}, "shares_of_the_highest_filled_state_percent": {"Cl 3p": 68, "Tl 6s": 31, "the rest": 1}, "shares_of_the_lowest_empty_state_percent": {"Cl 3p": 30, "Tl 6s": 2, "the rest": 68}}, "ground_state": {"method": "r²SCAN+rVV10", "program": "our DFT code", "energy_above_hull_meV_per_atom": 54, "magnetic_order": "none"}, "notes_on_the_results": {"notes": ["Part of Tl 6p lies far down, among the s bands, which pull its lower mark down to −13.8 eV, and can pull its centre too, which comes out at −4.20 eV, so neither is given as a value.", "The highest energy at which Rb 4p holds most of the states is −8.99 eV, and the next band begins 3.65 eV above that.", "The rest of the states lies in shells that aren't named, such as most elements' outer s, or in no orbital, as between the atoms. At the conduction-band bottom it is so large that the named shells are a poor description. Most metals' empty p shells aren't projected on, so their neighbours' counts and shares take in part of that weight."]}, "run_times": {"this_property": ["Our DFT code, r²SCAN+rVV10 single point with density of states (15 atoms, 4×4×4 k-mesh, 8×8×8 k-mesh for the density of states): 55 s on 16 vCPUs (Intel Xeon)."]}}